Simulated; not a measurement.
{"formula": "C2H5NaO6P2Zn", "space_group": "P2_1/c", "property": "refractive index and optical absorption", "method": {"name": "r²SCAN+rVV10 by independent particles, moved to HSE06's gap, without excitons, local fields, phonons or spin–orbit coupling", "program": "dft", "known_error": "In our tests on 54 crystals with direct gaps over 1.2 eV, it missed the refractive index measured below the gap by 3% on average, while Abbe numbers were about a quarter too high, and absorption near the edge was often only half the measured."}, "notes": ["The onsets share the error of HSE06's gap. In our tests on 19 crystals other than halides to which it gave over 6 eV, HSE06 missed the measured gap, mostly an edge of absorption, by 0.65 eV on average, and was usually too narrow.", "The remaining notes are on the crystal's structure and ground state.", "The gap in r²SCAN+rVV10 is typically 20 to 30% too narrow, by our tests."], "values": {"refractive_index_at_long_wavelengths": 1.59, "electronic_permittivity": 2.54, "refractive_index_at_589_nm": 1.61, "refractive_index_at_589_nm_by_polarisation": {"along b": 1.6, "at 8° from c": 1.6, "nearly perpendicular to the bc plane": 1.62}, "birefringence_at_long_wavelengths": 0.027, "birefringence_at_589_nm": 0.028, "abbe_number": 69, "onset_of_direct_absorption_at_1_per_μm_eV": 6.94, "onset_above_band_gap_eV": 0.36, "onset_of_direct_absorption_at_10_per_μm_eV": 7.61, "direct_absorption_at_589_nm_per_μm": 0, "efficiency_of_an_ideal_solar_cell_0.5_μm_thick_by_direct_absorption_percent": 0.0}, "structure": {"cell": {"a": 5.235, "b": 16.1, "c": 9.866, "beta": 120.79}, "sites": [["Na", "4e", 0.2431, 0.1501, 0.3197], ["Zn", "4e", 0.4801, 0.6882, 0.3931], ["H", "4e", 0.0944, 0.5623, 0.5933], ["H", "4e", 0.2216, 0.6097, 0.7775], ["H", "4e", 0.2348, 0.5122, 0.9753], ["H", "4e", 0.2665, 0.1233, 0.675], ["H", "4e", 0.3825, 0.093, 0.869], ["C", "4e", 0.2525, 0.6078, 0.6759], ["C", "4e", 0.4265, 0.0842, 0.7727], ["P", "4e", 0.1563, 0.7082, 0.5811], ["P", "4e", 0.3345, 0.5231, 0.2192], ["O", "4e", 0.0152, 0.5382, 0.1723], ["O", "4e", 0.1478, 0.2355, 0.9459], ["O", "4e", 0.1476, 0.7005, 0.4231], ["O", "4e", 0.3802, 0.5425, 0.0753], ["O", "4e", 0.3987, 0.7309, 0.19], ["O", "4e", 0.4336, 0.0756, 0.1447]], "relaxed_in": "r²SCAN+rVV10", "starting_structure": "a measured one from the Crystallography Open Database"}, "ground_state": {"method": "r²SCAN+rVV10", "program": "dft", "energy_above_hull_meV_per_atom": 30, "magnetic_order": "none"}, "notes_on_the_results": {"notes": ["Every transition is moved up by 1.25 eV, which makes the least direct gap 6.75 eV, as in HSE06. The band gap in HSE06 is 6.58 eV, and without phonons nothing is absorbed between the two.", "The transition across r²SCAN+rVV10's least direct gap, at Γ, is forbidden or nearly so: its Kane energy 2|p|²/m is under 0.01 eV. The first transition at that point whose mean Kane energy is 1 eV or more lies 0.43 eV higher.", "Some polarisation reaches 1 per μm at 6.91 eV, and at 7.23 eV all of them do, a spread of 0.33 eV. The first polarisation lies at 43° from c and the last at 19° from a, 83° apart.", "Up to 14 eV, the mean ε₂, smoothed by 0.1 eV, has peaks of 0.95 at 8.4 eV and 3.3 at 12.7 eV."]}, "run_times": {"this_property": ["HSE06 single point with band energies (68 atoms, 8 k-points, bands at 4 k-points): 33 s on 32 vCPUs (AMD EPYC).", "r²SCAN+rVV10 single point with independent-particle optics (68 atoms, 24 k-points, 329 bands, k·p interpolation between the k-points): 69 s on 16 vCPUs (AMD EPYC).", "r²SCAN+rVV10 single point with independent-particle optics (68 atoms, 24 k-points, 1 k-point for the optics, 113 empty bands): 53 s on 16 vCPUs (AMD EPYC).", "Together these used 50 vCPU-minutes."]}}